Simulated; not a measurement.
{"formula": "Sc2BiAs", "space_group": "R-3m", "property": "relaxed structure and formation energy", "method": {"name": "r²SCAN", "program": "dft", "known_error": "On compounds other than oxides and halides in our tests, it missed measured formation enthalpies by 0.06 eV per atom and volumes by 1.6% on average. Its competing phases and elements may have used any of our builds. Put on one zero, their energies agreed within 0.13 meV per atom in nine of ten, but about one magnetic run in fifty ended in another state."}, "notes": ["A learned potential took the relaxation's first steps, and DFT finished it. No distortion of lower symmetry was looked for, except any that an order of spins or orbitals brings, so the crystal may be unstable against one.", "The values with spin–orbit coupling rest on a further run, with no atom moved. All the others leave it out.", "The hull is built from a list of measured and predicted phases of these elements, in the same method. Most of those were relaxed by a learned potential and then loosely by DFT, which in a few left the potential's cell as it was.", "In our tests the cohesive energies of 22 transition metals missed by 0.4 eV per atom on average, and a compound carries its elements' errors in proportion.", "Without spin–orbit coupling, which lowers free atoms of Tl, Pb, Bi and Po, the cohesive energy is too high.", "The states at the Fermi level are averaged over about 0.1 eV.", "Our list of phases has no other structure of this formula, so none was compared."], "structure": {"cell": {"a": 4.02, "c": 20.234}, "sites": [["Sc", "6c", 0, 0, 0.2408], ["Bi", "3a", 0, 0, 0], ["As", "3b", 0, 0, 0.5]], "relaxed_in": "r²SCAN", "before_relaxation": {"source": "a calculated one from the Alexandria database", "space_group": "R-3m", "cell": {"a": 4.014, "c": 20.46}, "sites": [["Sc", "6c", 0, 0, 0.2398], ["Bi", "3a", 0, 0, 0], ["As", "3b", 0, 0, 0.5]]}}, "values": {"formation_energy_eV_per_atom": -1.191, "energy_above_hull_meV_per_atom": 31, "cohesive_energy_eV_per_atom": 4.49, "band_gap_eV": 0.0, "states_at_fermi_level_per_eV_per_atom": 0.18, "unenhanced_sommerfeld_coefficient_mJ_per_K2_per_mol_of_atoms": 0.44, "density_g_per_cm3": 6.57, "volume_Å3_per_atom": 23.6, "magnetic_order": "none", "formation_energy_with_spin_orbit_eV_per_atom": -1.186, "band_gap_with_spin_orbit_eV": 0.0, "states_at_fermi_level_with_spin_orbit_per_eV_per_atom": 0.2, "dimensions_of_bonding": 3, "is_polar": false, "nearest_neighbours_Å": {"Sc–As": 2.76, "Sc–Bi": 2.98}, "neighbours": {"Sc": "3 As at 2.76 Å and 3 Bi at 2.98 Å", "Bi": "6 Sc at 2.98 Å [octahedron, angles 85 to 95°]", "As": "6 Sc at 2.76 Å [AsSc₆ octahedron, angles 87 to 93°]"}, "shortest_distances_of_other_pairs_Å": {"Sc–Sc": 3.79}, "lowest_mixture_of_other_formulas": [{"formula": "ScAs", "space_group": "Fm-3m", "share_of_atoms": 0.5, "formation_energy_eV_per_atom": -1.593, "structure_is_from": "the Materials Project"}, {"formula": "ScBi", "space_group": "P6_3/mmc", "share_of_atoms": 0.5, "formation_energy_eV_per_atom": -0.85, "structure_is_from": "our own calculations"}], "energy_above_that_mixture_meV_per_atom": 31}, "notes_on_the_results": {"notes": ["Through its 3 As, Sc shares edges with 3 Sc, and corners with 9 Sc (Sc–As–Sc 93 to 180°). That count leaves out Bi.", "The formation energy is relative to hcp Sc (ferromagnetic in r²SCAN, unlike the real metal; the moments lower that metal by about 40 meV per Sc atom), rhombohedral Bi and black As (not its usual form).", "No lower state came from starting with parallel spins.", "Its electrons could fill whole bands, but these overlap the next by at least 1.33 eV."]}, "run_times": {"relaxation_and_ground_state": ["The learned potential PET-MAD, first guess at the structure, which DFT may not use (4 atoms): 11 s on 4 vCPUs (Intel Xeon).", "r²SCAN single point, 4 runs (4 atoms): from 8 s (392 k-points, light settings) to 13 s (108 k-points, spin-polarised) on 4 vCPUs (Intel Xeon), summing to 44 s.", "r²SCAN relaxation (4 atoms, 500 k-points, 5 steps): 23 s on 4 vCPUs (Intel Xeon).", "r²SCAN relaxation (4 atoms, 2,704 k-points, 3 steps): 25 s on 16 vCPUs (Intel Xeon).", "r²SCAN single point with band energies (4 atoms, 500 k-points, bands at 213 k-points): 26 s on 4 vCPUs (Intel Xeon).", "r²SCAN single point with density of states (4 atoms, 1,372 k-points): 23 s on 4 vCPUs (Intel Xeon).", "r²SCAN+SOC single point with density of states (4 atoms, 1,372 k-points): 14 s on 16 vCPUs (Intel Xeon).", "Together these used 19 vCPU-minutes."]}}